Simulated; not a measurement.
{"property": "XPS core-level shifts at a defect", "host": "α-Al₂O₃", "formula": "Al2O3", "space_group": "R-3c", "defect": "Y on a site of Al next to Zn on a site of Al", "symbol": "Y_Al–Zn_Al(-1)", "charge": -1, "series": ["Core-level shifts of Zn in α-Al₂O₃", "Core-level shifts of Y in α-Al₂O₃", "Core-level shifts of the host's atoms around a guest on a site of Al next to Zn on a site of Al in α-Al₂O₃"], "method": "Every value is calculated by DFT, and not measured, in the plane-wave PAW program VASP 6.6.1. The cell has 190 sites, on a lattice from r²SCAN in our DFT code, with one mean-value k-point, a cutoff of 410 eV, a finer grid for the density than usual and the PAW files Al_GW, O, Y_sv and Zn. The start is the lowest state of this charge in an earlier search of many sites, shapes and spins, in r²SCAN and HSE06. Its relaxation is in the meta-GGA r²SCAN, as a closed shell. That state's bonds, charges and core levels are used to choose at most three atoms, within 5.5 Å of the defect. On that structure, r²SCAN, the screened hybrid HSE06 and the GGA PBEsol give each one's binding energy as the difference of two total energies (ΔSCF), without and with a whole core hole. Its electron leaves the cell, the valence electrons relax, and the atoms and the other core electrons are held. The hole has no spin, and there is no spin–orbit coupling. Such an energy holds a constant of the PAW file, so only its shift is given, from a reference in the same supercell. Our own code aligns each cell with the perfect one by its far atoms' core levels, and takes out the potential of a charged defect's images, as Kumagai and Oba's point charges (Phys. Rev. B 89, 195205) in the crystal's calculated static permittivity. Bader charges are from critic2, with the smooth valence density summed in the whole density's basins, so they can differ from all-electron ones. The warm-ups start from neutral atoms' density, which in a charged cell draws a harmless warning from VASP's mixer (BRMIX).", "definitions": "A positive shift is to a higher binding energy. It's that between two peaks of one sample, with one Fermi level, in the limit of few defects. A defect that moves the Fermi level also moves all the peaks together, which isn't counted. A charged defect's own potential is counted, with no screening by free carriers or by a nearby defect of the other sign. The initial-state part is from the Kohn–Sham core level in the ground state, and the screening part is the rest, which is negative where the electrons screen the hole better than at the reference. The final state is the one that an SCF with a closed shell reached, and there are no satellites, widths or intensities. Few atoms lie beside a dilute defect, so a shift doesn't show that its peak could be seen. A small v is a vacancy.", "lab_check": "This method missed its lab check, whose mark was a mean miss of 25%. On 36 shifts of a host's atom with one or two known bonds changed, r²SCAN's mean miss was 0.63 eV, or 56% of the measured shifts' mean size (59% in HSE06 and 52% in PBEsol). Of the 34 that were measured at 0.3 eV or more, it gave 33 the right sign and 1 almost no shift, but it gave the smaller shift of Si–H in silicon the wrong sign. All are lines of O, C, Si, Ge or As, so no metal's line was checked, and none was measured at a lone defect in a bulk crystal. They are of the same bond at a surface, at an interface or in a film, where its strain, screening and charge differ. Our shift was too large in 13 of the 14 where our defect was charged (mostly O–H), and too small in 15 of the 22 where it was neutral. On 6 shifts between two forms of a guest, mostly in heavily doped or implanted samples, r²SCAN's mean miss was 2.55 eV (89%), with every sign right. Most of that miss is from two shifts in SiO₂ between forms of opposite charge, which it made about 2.5 times too large.", "known_error": "In our tests in r²SCAN, a cell about twice as large moved 35 shifts at 16 charged defects by a mean 0.02 eV (1.5% of their mean size) and at most 0.08, and 12 shifts at 6 neutral ones by a mean 0.04 eV (6%) and at most 0.15, at a deep defect in silicon. A cutoff of 600 eV with harder PAW files for the light elements moved 20 shifts by a mean 0.01 eV (0.7%). Like atoms' core levels in the perfect cells differ by up to 0.04 eV, and mostly by under 0.01, so a shift of under 0.1 eV means little. Searching 61 defects again, with three times the random moves, found a lower state at 7 of their 183 stable charges (4%).", "lines": [{"line": "Zn 2p", "atom": "Zn1", "which": "the defect's own Zn", "neighbours_in_r²SCAN": "6 O at 1.91 to 2.24 Å", "Bader_charge_in_r²SCAN_e": 1.34, "against": "the line of Zn_Al(-1) in the same crystal", "shift_eV": {"r²SCAN": 0.13, "HSE06": 0.13, "PBEsol": 0.12}, "agreement_between_methods": "The three methods agree on the sign. They span 0.01 eV, or 8% of their mean size.", "parts_in_r²SCAN_eV": {"initial_state": 0.21, "screening": -0.08}, "alignment_and_images_included_in_r²SCAN_eV": 0.03, "reference_sites_in_r²SCAN": [{"neighbours": "6 O at 1.94 to 2.19 Å", "Bader_charge_e": 1.35}], "shift_in_r²SCAN_in_a_cell_of_380_sites_eV": 0.13}, {"line": "Y 3d", "atom": "Y2", "which": "the defect's own Y", "neighbours_in_r²SCAN": "6 O at 2.04 to 2.33 Å", "Bader_charge_in_r²SCAN_e": 2.18, "against": "the line of Y_Al(0) in the same crystal", "shift_eV": {"r²SCAN": -0.53, "HSE06": -0.53, "PBEsol": -0.52}, "agreement_between_methods": "The three methods agree on the sign. They span 0.01 eV, or 2% of their mean size.", "parts_in_r²SCAN_eV": {"initial_state": -0.55, "screening": 0.02}, "alignment_and_images_included_in_r²SCAN_eV": -0.37, "reference_sites_in_r²SCAN": [{"neighbours": "6 O at 2.06 to 2.29 Å", "Bader_charge_e": 2.18}], "shift_in_r²SCAN_in_a_cell_of_380_sites_eV": -0.52}, {"line": "O 1s", "atom": "O6", "which": "the O whose bonds the defect changes most, or one of several such, which is on or near a site of its own, 2.0 Å from the nearest part of the defect", "neighbours_in_r²SCAN": "2 Al at 1.75 to 1.83 Å, 1 Y at 2.04 Å and 1 Zn at 2.18 Å", "Bader_charge_in_r²SCAN_e": -1.55, "against": "the line of O in the perfect crystal", "shift_eV": {"r²SCAN": -1.37, "HSE06": -1.33, "PBEsol": -1.32}, "agreement_between_methods": "The three methods agree on the sign. They span 0.05 eV, or 4% of their mean size.", "parts_in_r²SCAN_eV": {"initial_state": -1.23, "screening": -0.14}, "alignment_and_images_included_in_r²SCAN_eV": -0.34, "reference_sites_in_r²SCAN": [{"neighbours": "4 Al at 1.86 to 1.97 Å", "Bader_charge_e": -1.68}], "shift_in_r²SCAN_in_a_cell_of_380_sites_eV": -1.39}], "structure_in_r²SCAN": {"shape": "One Zn lies on a 6-fold site of Al, with 6 O at 1.91 to 2.24 Å. One Y lies on a 6-fold site of Al, with 6 O at 2.04 to 2.33 Å. Those two atoms are 2.88 Å apart.", "largest_force_eV_per_Å": 0.02, "triplet_above_the_closed_shell_at_this_structure_and_k_point_eV": 7.07, "nearest_and_most_shifted_atoms": {"columns": "atom, x, y and z (Å from the defect's middle), Bader charge (e), and initial-state shift (eV; Al 2p, O 1s, Y 3d and Zn 2p) from its own site in the perfect crystal, or for one of the defect's own atoms from its reference", "rows": ["Zn1 -1.171 -0.687 -0.480 +1.34 +0.21", "Y2 1.171 0.687 0.480 +2.18 -0.55", "O3 -2.957 -0.526 -1.147 -1.59 -0.59", "O4 -0.337 -2.297 -1.144 -1.59 -0.65", "O5 -0.204 0.813 -1.254 -1.54 -0.91", "O6 0.212 -0.967 1.178 -1.55 -1.23", "O7 0.362 2.494 1.101 -1.62 -0.64", "O8 3.172 0.597 1.098 -1.62 -0.59", "O9 -1.880 0.655 1.125 -1.64 -0.73", "O10 -1.964 -2.019 1.138 -1.63 -1.11", "O11 2.053 -0.586 -1.186 -1.64 -0.63", "O12 2.000 2.088 -1.182 -1.64 -0.76", "Al13 -1.141 -3.373 0.239 +2.52 -0.43", "Al14 -3.484 0.712 0.224 +2.52 -0.38", "Al15 -1.184 -0.730 2.329 +2.52 -0.70", "Al16 1.246 0.752 -2.429 +2.52 -0.54"]}, "references": {"Y_Al(0)": "One Y lies 0.32 Å from a 6-fold site of Al, with 6 O at 2.06 to 2.29 Å.", "Zn_Al(-1)": "One Zn lies on a 6-fold site of Al, with 6 O at 1.94 to 2.19 Å."}, "primitive_cell_Å": ["-4.7596 0.0000 0.0000", "2.3798 -4.1219 0.0000", "-2.3798 1.3740 4.3321"], "supercell_matrix": [[-2, -3, -1], [0, 2, -1], [3, 0, -1]], "nearest_image_Å": 12.7}, "run_times": ["r²SCAN relaxation in VASP, with core levels and a triplet's single point, 3 runs (190 atoms): 565 to 766 s each on 16 vCPUs (AMD EPYC, Intel Xeon).", "r²SCAN relaxation of the perfect cell in VASP, with core levels (190 atoms): 185 s on 16 vCPUs (Intel Xeon).", "r²SCAN single point in VASP, and its Bader charges in critic2, 4 runs (190 atoms): 348 to 455 s each on 16 vCPUs (AMD EPYC, Intel Xeon).", "r²SCAN single points without a core hole and with each, in VASP, from a semilocal warm-up, 4 runs (190 atoms): 408 to 1,516 s each on 16 vCPUs (AMD EPYC).", "HSE06 single point without a core hole, in VASP, from a semilocal warm-up, 4 runs (190 atoms): 898 to 1,593 s each on 16 vCPUs (AMD EPYC, Intel Xeon).", "HSE06 single point with a core hole, in VASP, from a semilocal warm-up, 6 runs (190 atoms): 976 to 1,659 s each on 16 vCPUs (AMD EPYC, Intel Xeon).", "PBEsol single points without a core hole and with each, in VASP, from a semilocal warm-up, 4 runs (190 atoms): 207 to 1,036 s each on 16 vCPUs (AMD EPYC).", "PBEsol single point without a core hole, in VASP, from a semilocal warm-up (190 atoms): 137 s on 16 vCPUs (AMD EPYC).", "r²SCAN relaxation in VASP, with core levels and a triplet's single point, 3 runs (380 atoms): 1,648 to 2,801 s each on 32 vCPUs (AMD EPYC, Intel Xeon).", "r²SCAN relaxation of the perfect cell in VASP, with core levels (380 atoms): 407 s on 32 vCPUs (AMD EPYC).", "r²SCAN single points without a core hole and with each, in VASP, from a semilocal warm-up, 4 runs (380 atoms): 715 to 3,011 s each on 32 vCPUs (AMD EPYC, Intel Xeon)."]}